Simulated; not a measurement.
{"formula": "MgSiO3", "space_group": "C2/c", "property": "point defect", "of": {"defect": "Al on Si's site"}, "method": {"name": "HSE06 supercell at one k-point, with the atoms held where r²SCAN left them after a search in PBEsol, and corrected for its size", "program": "VASP 6.6.1, with our DFT code for the band gap and the permittivities, and pydefect 0.10.1 for the correction", "known_error": "Only two deep acceptors' levels were checked, which were 0.06 and 0.13 eV deeper than measured."}, "notes": ["Charges from +1 to −1 were calculated, in a supercell of 80 atoms whose images lie 9.6 Å apart. There, at one mean-value k-point, away from Γ, VASP relaxed ten defect structures with PBEsol, and then, with r²SCAN, the best at each charge that the defect held. A relaxation stops, often at its first step in the second functional, once it is predicted to gain under 4 meV more in the first or 8 meV in the second, and that gain is counted. One that runs out of steps may have up to 50 meV left. The size correction (after Kumagai and Oba) uses a static permittivity of 6.1 to 8.3 by axis.", "Only the nearest neighbours are listed, so longer bonds may be left out.", "The remaining notes are on the crystal's structure and ground state.", "A real form can lie above another if it is made at high pressure or temperature. DFT can also misrank two forms, as r²SCAN puts rutile above anatase, and hcp Co above bcc.", "The gap in r²SCAN is typically 20 to 30% too narrow, by our tests."], "caution": "Some of these results are doubtful; see the notes after them.", "values": {"host_band_gap_eV": 6.64, "stable_charges": [0, -1], "transition_levels": [{"charges": "0/-1", "above_valence_band_eV": 1.45, "below_conduction_band_eV": 5.18}]}, "structure": {"cell": {"a": 9.39, "b": 8.818, "c": 4.993, "beta": 102.45}, "sites": [["Mg", "4e", 0, 0.0958, 0.25], ["Mg", "4e", 0, 0.7286, 0.25], ["Si", "8f", 0.2017, 0.4095, 0.2853], ["O", "8f", 0.1211, 0.2656, 0.1322], ["O", "8f", 0.1218, 0.0916, 0.6408], ["O", "8f", 0.1469, 0.4419, 0.5785]], "relaxed_in": "r²SCAN", "starting_structure": "a calculated one from the Materials Project"}, "ground_state": {"method": "r²SCAN", "program": "our DFT code", "energy_above_hull_meV_per_atom": 9, "magnetic_order": "none"}, "notes_on_the_results": {"notes": ["VASP then ran HSE06 on two of the defect's structures and on the perfect cell, with the atoms held. Those are the states that were stable in r²SCAN or might become so, and the hybrid hasn't tested any other charge. The valence-band top is the perfect cell's highest level, moved by r²SCAN's step from its k-point to the true top, and the gap of 6.6 eV is HSE06's by our DFT code.", "As the Fermi level rises through the gap, the defect's charge goes from 0 to −1. (0/−1) lies 1.45 eV above the valence-band top and 5.18 eV below the conduction-band bottom. No positive state was found to be stable in the gap.", "Counting from the valence-band top, the study from r²SCAN's energies, in the same gap, has (0/−1) at 1.58 eV.", "At a charge of −1, it has 4 O at 1.69 to 1.80 Å, where Si had 4 O at 1.59 to 1.68 Å. At a charge of 0, with one unpaired electron and 74% of the atoms' spin on one O, it has 4 O at 1.71 to 1.79 Å, where Si had 4 O at 1.59 to 1.68 Å.", "HSE06 often makes so wide a gap too narrow, by a few tenths of an eV or, in the widest, by over 2 eV, so levels may lie further from one edge or both than is given, and one just inside the true gap may be missed.", "The remaining notes are on the crystal's structure and ground state.", "The crystal lies 9 meV per atom above another structure of this formula, a measured one (COD 1548551) in space group P2_1/c."]}, "run_times": {"this_property": ["Our DFT code, r²SCAN single point (20 atoms, 48 k-points): 9 s on 4 vCPUs (AMD EPYC).", "Our DFT code, HSE06 single point with band energies (20 atoms, 36 k-points, bands at 1 k-point): 38 s on 16 vCPUs (AMD EPYC).", "Our DFT code, r²SCAN single point with band energies (20 atoms, 90 k-points, bands at 4 k-points): 12 s on 4 vCPUs (AMD EPYC).", "Our DFT code, r²SCAN DFPT Γ-point phonons, permittivity and Born charges with their ground state (20 atoms, 48 k-points, further k-points of its own for the field's response): 43 s on 16 vCPUs (AMD EPYC).", "pydefect, finite-size charge corrections, 10 runs: 2 to 4 s each on 4 vCPUs (AMD EPYC), summing to 33 s.", "Its runs, timed or not, include those on the perfect crystal, and the semilocal search for the defect's structures."]}}